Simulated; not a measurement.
{"formula": "Mg3Rh4Sn4", "space_group": "Immm", "property": "orbital make-up of the electronic states", "method": {"name": "r²SCAN, with Löwdin's projections of the states", "program": "our DFT code", "known_error": "In our tests on 61 crystals, our DFT code and VASP agreed within 0.05 eV on a centre and 1 point on a share nine times in ten, but another choice of orbitals often changes a share by 10 to 60% of itself, and typically moves a centre by 0.1 eV, or by 0.3 for an early metal's d and 0.7 for a metal's p."}, "notes": ["Our DFT code projects the states on free atoms' orbitals, made orthogonal by Löwdin's method, and our own script averages over energy, so counts and shares are approximate.", "A shell's centre is the mean energy of the middle 80% of its filled states, over all its element's atoms, and its marks are the means around their 10% and 90% points. Its count includes its share of the bonds, so a formally empty shell has one too.", "Energies are from the Fermi level, and states are counted down to −12 eV, or −17 for Sn 5s and Sn 5p. A shell may have gaps between its marks, so its centre is a mean and needn't be a level. Weight in a distant band can pull a mark far out, and the centre too.", "Densities of states are of both spins, and are converged to about 5%, except beside narrow peaks and in dips. Those at the Fermi level are averaged over about 0.1 eV, so beside a steep edge they take in its tail.", "The rest of the states lies in shells that aren't named, such as most elements' outer s, or in no orbital, as between the atoms. Most metals' empty p shells aren't projected on, so their neighbours' counts and shares take in part of that weight.", "These states are calculated without spin–orbit coupling, which would split Sn 5p."], "values": {"filled_shells": {"Rh 4d": {"electrons_per_atom": 8.7, "centre_eV": -2.43, "lower_mark_eV": -4.1, "upper_mark_eV": -1.2}, "Sn 5s": {"electrons_per_atom": 1.4, "centre_eV": -7.67, "lower_mark_eV": -10.3, "upper_mark_eV": -2.6}, "Sn 5p": {"electrons_per_atom": 2.7, "centre_eV": -3.63, "lower_mark_eV": -7.5, "upper_mark_eV": -0.7}}, "states_at_the_fermi_level_per_eV_per_atom": 0.5, "mean_states_per_eV_per_atom_in_ranges_from_the_fermi_level": {"−1.5 to 0 eV": 0.59, "−0.3 to 0 eV": 0.44, "0 to 0.3 eV": 0.49, "0 to 1.5 eV": 0.35}, "shares_at_the_fermi_level_percent": {"Rh 4d": 43, "Sn 5p": 33, "Sn 5s": 6, "the rest": 19}, "states_at_the_fermi_level_per_eV_per_atom_of_its_element": {"Rh 4d": 0.59, "Sn 5s": 0.076, "Sn 5p": 0.45}}, "structure": {"cell": {"a": 3.143, "b": 8.311, "c": 15.482}, "sites": [["Mg", "2a", 0, 0, 0], ["Mg", "4j", 0.5, 0, 0.4066], ["Rh", "4h", 0, 0.2201, 0.5], ["Rh", "4i", 0, 0, 0.2529], ["Sn", "8l", 0, 0.2979, 0.3371]], "relaxed_in": "r²SCAN", "starting_structure": "a calculated one from the Alexandria database"}, "ground_state": {"method": "r²SCAN", "program": "our DFT code", "energy_above_hull_meV_per_atom": 114, "magnetic_order": "none"}, "notes_on_the_results": {"notes": ["Within 1.5 eV of the Fermi level the density of states, per eV and atom and averaged over about 0.1 eV, is highest (1.11) at −1.30 eV. Within 1.5 eV of the Fermi level it is lowest (0.25) at the upper end of that range."]}, "run_times": {"this_property": ["Our DFT code, r²SCAN single point with density of states (11 atoms, 12×12×12 k-mesh, 21×21×21 k-mesh for the density of states): 1.7 min on 16 vCPUs (AMD EPYC)."]}}